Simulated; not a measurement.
{"formula": "PtAs2", "space_group": "Pa-3", "property": "relaxed structure and ground state", "method": {"name": "PBEsol", "program": "dft", "in_general": "The crystal is relaxed with density functional theory in a plane-wave PAW code, using PBEsol, a GGA functional, with spin. DFT starts from a learned potential's guess (PET-MAD or PET-OMat) where that lies near the starting structure, and from the starting structure too where the guess goes far. A few collinear magnetic orders are tried wherever a moment survives, and the relaxation keeps the starting symmetry unless such an order lowers it. All this is at 0 K, for perfectly ordered crystals, without zero-point energy, spin–orbit coupling, a Hubbard U or long-range dispersion forces."}, "structure": {"cell": {"a": 5.98}, "sites": [["Pt", "4a", 0, 0, 0], ["As", "8c", 0.383, 0.383, 0.383]], "relaxed_in": "PBEsol", "starting_structure": "a measured one from the Crystallography Open Database", "before_relaxation": {"space_group": "Pa-3", "cell": {"a": 5.967}, "sites": [["Pt", "4a", 0, 0, 0], ["As", "8c", 0.383, 0.383, 0.383]]}}, "values": {"volume_Å3_per_atom": 17.82, "density_g_per_cm3": 10.71, "formation_energy_eV_per_atom": -0.551, "band_gap_eV": 0.22, "least_direct_gap_eV": 0.97, "magnetic_order": "none"}, "measured": ["Measured at an unlisted temperature: a = 5.967 Å (Stassen and Heyding, Canadian Journal of Chemistry, 1968; COD 9012408). The relaxed volume is 0.7% larger. In the measured cell, the relaxed fractional coordinates put every atom within 0.01 Å of its measured place."], "notes_on_the_results": {"notes": ["Relaxed PtAs₂: space group Pa-3, 12 atoms in the primitive cell, 17.82 Å³ per atom, 10.71 g/cm³", "Neighbours: Pt has 6 As at 2.50 Å [PtAs₆ octahedron, angles 85 to 95°]. As has 1 As at 2.42 Å and 3 Pt at 2.50 Å.", "Formation energy: −0.551 eV per atom, from fcc Pt (space group Fm-3m) and grey As (space group R-3m).", "Magnetism: no moments survive from a start with parallel spins.", "Band gap (PBEsol): 0.22 eV, indirect, from a point near k = (0.39, 0, 0.35) to R. The least direct gap is 0.97 eV, at a point near k = (0.24, 0.06, 0). Here k is in the reciprocal axes of the conventional cell."]}, "run_times": {"this_calculation": ["PBEsol single point, 3 runs (12 atoms): from 6 s (256 k-points) to 9 s (54 k-points, spin-polarised) on 4 vCPUs (Intel Xeon), summing to 21 s.", "PBEsol relaxation (12 atoms, 5×5×5 k-mesh, 5 steps): 19 s on 4 vCPUs (Intel Xeon).", "PBEsol single point with band energies, 3 runs (12 atoms, 108 k-points): from 23 s (bands at 66 k-points) to 33 s (bands at 89 k-points) on 4 vCPUs (AMD EPYC), summing to 84 s.", "Together these used 8.3 vCPU-minutes."]}}